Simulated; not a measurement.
{"series": "on hydroxylated anatase TiO₂(001), with 4.7 terminal OH per nm²: first Ti(NMe₂)₄ binds at O–H and loses NMe₂ as HNMe₂; and in this step the radical R replaces the grafted group's NMe₂, which leaves as a radical", "what_changes": "the radical R", "about": "These values are gathered from the members' own records, and the series may have further members that aren't given here. A pair of members is compared in the methods that have both. The methods disagree on it if two put it in opposite orders, each by more than any stated margin, and it's otherwise too close to tell if one is within that margin. Signs are counted likewise. A percentage is null where the mean size is within the margin. Agreement between methods doesn't show that they're right.", "quantities": [{"quantity": "the reaction energy, in eV", "methods_and_checks": ["Plane-wave PAW DFT on slabs in the DFT code, with no zero-point terms. A learned potential proposed the structures, r²SCAN+rVV10 converged them, and any other method is a single point on those. This sort of step hasn't been checked against measurements. Where 17 of our saddles' energies from the gas were set against experiments, mostly for small molecules on silicon and metals, r²SCAN+rVV10 was off by 0.38 eV on average (70% of their mean size), and too low in 16. On the same structures the error was 0.30 eV (55%) in rev-vdW-DF2, 0.28 eV (51%) in RPBE. RPBE has no dispersion term, so can put a state that dispersion binds, as it does a large adsorbed molecule, far too high. The methods' agreement is therefore also counted without it."], "members": [{"member": "O", "note": "Its own record lists a doubt. It counts from a metastable form of the surface, which other members may not.", "r²SCAN+rVV10": -2.89, "HSE06-D3(BJ)": -2.5, "rev-vdW-DF2": -3.01, "RPBE": -3.19}, {"member": "OH", "note": "Its own record lists a doubt. It counts from a metastable form of the surface, which other members may not.", "r²SCAN+rVV10": -1.65, "HSE06-D3(BJ)": -1.56, "rev-vdW-DF2": -1.68, "RPBE": -2.0}], "agreement": {"margin": 0.03, "all methods but RPBE": {"on_each_member's_sign": {"agree": 2, "disagree": 0}, "on_each_pair's_order": {"agree": 1, "disagree": 0}}, "all methods": {"on_each_member's_sign": {"agree": 2, "disagree": 0}, "on_each_pair's_order": {"agree": 1, "disagree": 0}}, "HSE06-D3(BJ) against r²SCAN+rVV10": {"on_each_member's_sign": {"agree": 2, "disagree": 0}, "on_each_pair's_order": {"agree": 1, "disagree": 0}, "mean_difference": 0.24, "mean_absolute_difference_as_percent_of_the_mean_size": 10.6, "mean_absolute_difference_in_changes_between_members_as_percent_of_their_mean_size": 24.2}, "rev-vdW-DF2 against r²SCAN+rVV10": {"on_each_member's_sign": {"agree": 2, "disagree": 0}, "on_each_pair's_order": {"agree": 1, "disagree": 0}, "mean_difference": -0.075, "mean_absolute_difference_as_percent_of_the_mean_size": 3.3, "mean_absolute_difference_in_changes_between_members_as_percent_of_their_mean_size": 7.3}, "RPBE against r²SCAN+rVV10": {"on_each_member's_sign": {"agree": 2, "disagree": 0}, "on_each_pair's_order": {"agree": 1, "disagree": 0}, "mean_difference": -0.325, "mean_absolute_difference_as_percent_of_the_mean_size": 14.3, "mean_absolute_difference_in_changes_between_members_as_percent_of_their_mean_size": 4.0}}}]}